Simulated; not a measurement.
{"formula": "NiPd4Cu5", "space_group": "P4/mmm", "property": "magnetic ground state among collinear orders", "method": {"name": "r²SCAN", "program": "dft", "known_error": "On metals of V to Ni other than oxides and halides in our tests, it told rightly whether a magnet has a net moment or is an antiferromagnet in 82 of 96, made strong magnets' net moments 14% too large on average, and gave moments to 13 of 22 that have no magnetic order. Its competing phases and elements may have used any of our builds. Put on one zero, their energies agreed within 0.13 meV per atom in nine of ten, but about one magnetic run in fifty ended in another state."}, "notes": ["The moments are spins alone, and a site's is that within a sphere whose radius is about 0.4 of its atom's shortest bond.", "A label such as Cu2 counts that element's sites, in the structure's order.", "Moments that are too large can reverse the polarisation's sign, as they do in iron.", "In our tests r²SCAN made most magnetic metals' net moments too large, a few by over half. A weak moment can be several times too large, and even a large one may not be real."], "caution": "Some of these results are doubtful; see the notes after them.", "structure": {"cell": {"a": 2.951, "c": 14.696}, "sites": [["Ni", "1a", 0, 0, 0], ["Pd", "2g", 0, 0, 0.1897], ["Pd", "2g", 0, 0, 0.3967], ["Cu", "1d", 0.5, 0.5, 0.5], ["Cu", "2h", 0.5, 0.5, 0.087], ["Cu", "2h", 0.5, 0.5, 0.2938]], "relaxed_in": "r²SCAN", "starting_structure": "a calculated one from the Alexandria database"}, "values": {"magnetic_order": "ferromagnetic", "kind_of_order_is_decided_in_this_method": false, "net_moment_μB_per_formula_unit": 0.74, "magnetisation_T": 0.067, "site_moments_μB": {"Ni": 0.67, "Cu2": 0.05}, "spin_polarisation_at_fermi_level_percent": -50, "list_of_orders": [{"order": "parallel spins", "energy_meV_per_magnetic_atom": 0}, {"order": "spins opposed in none of the Ni–Ni pairs at 2.95 Å and all at 14.70 Å", "energy_meV_per_magnetic_atom": 1.1}, {"order": "spins opposed in 1/4 of the Ni–Ni pairs at 2.95 Å and none at 14.70 Å", "energy_meV_per_magnetic_atom": 10.3}, {"order": "spins opposed in 1/4 of the Ni–Ni pairs at 2.95 Å and all at 14.70 Å", "energy_meV_per_magnetic_atom": 10.3}, {"order": "spins opposed in all of the Ni–Ni pairs at 2.95 Å and none at 14.70 Å", "energy_meV_per_magnetic_atom": 26}]}, "ground_state": {"method": "r²SCAN", "program": "dft", "energy_above_hull_meV_per_atom": 35}, "notes_on_the_results": {"notes": ["By their coarse meshes of k-points, the list's energies can be several meV off.", "The polarisation is averaged over about 0.1 eV, and is negative since it favours the minority spin.", "The magnetic order is undecided, since the lowest states are too close to rank with confidence. One of them has opposed spins and no net moment, and the values are for another.", "This is the lowest state found from ten collinear starts. The list's distances and energies, per Ni, are from rougher runs with fewer k-points, on the structure relaxed from parallel spins. With the full k-points, and relaxed only where that promised a gain, the best other state lies 0.3 meV per Ni higher. The list leaves out further states, from +25 up."]}}